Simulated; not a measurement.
{"material": "amorphous AlN on monolayer WSe₂", "family": "amorphous insulators on monolayer channels", "design": {"channel": "WSe2", "host": "Al", "guest": null, "share": 0.4, "nitrogen": 1}, "what": "one periodic stack of amorphous AlN and monolayer WSe₂, with two interfaces", "formula": "Al85W12H8N87OSe24", "method": "A stack is periodic, with one perfect trigonal prismatic sheet of 12 formula units between the two faces of a film of the insulator. The film was melted and quenched alone by the learned potential PET-MAD, with every mass set to 25 u, and four hydrogens on each face, which extra anions balance (two H₂O in an oxide). Restraints kept it within 21 Å, the anions apart, and each hydrogen on an anion near its face. That potential, with D3's dispersion, laid the sheet on the film and set the stack's height. Then r²SCAN+rVV10 relaxed its atoms for up to about eight steps at Γ, and r²SCAN at one other k-point lined up the sheet and the film's middle by the potentials at their atoms. The insulator's edges are medians over 6 cells of the glass alone, which PET-MAD quenched and r²SCAN relaxed. They are from PBE0 with 1/ε∞ of exact exchange, in one snapshot of PET-MAD's zero-point and 300 K vibrations. The sheet is cut from the 2H crystal, as r²SCAN+rVV10 relaxes that. Its edges are the free sheet's in HSE06, each moved as spin–orbit coupling moves r²SCAN's. The code is our DFT code, but for the crystal, the spin–orbit shifts and the glass's ε∞, which are VASP's.", "check_against_measurements": {"summary": "This method failed its check, against 20 barriers for holes by photoemission on MoS₂ and WS₂ of one or more layers. A change of insulator was 1.31 eV off (root mean square), where 0.5 was allowed and predicting no change gives 1.28. The values were 1.0 eV off, and the worst, one each of TiO₂ and ZnO, 2.5 eV. Three changes of channel on silica were 0.95 eV off, against 0.57. Six conduction edges by internal photoemission were from 0.4 eV too low to 1.4 eV too high. These figures are from before hydrogen was tethered to the anions in the melt. The channel's gap, which the barrier for electrons subtracts, is unchecked, as are the density, the permittivity and the bonds.", "properties": {}}, "caveats": ["The barriers rest on the dipoles of the film's faces, which the potential and the assumed amount of hydrogen set, and the standard errors leave that out. The potential feels no long-range field, and nothing keeps a film unpolarised. So a stack's barriers are for the film's middle, between faces whose own can differ by 2 eV. An insulator that is grown on a sheet may meet it quite differently, and its screening of the sheet's gap isn't included.", "A stack has a gap if r²SCAN gives it over 0.3 eV at its one k-point. The others are averaged in, and the mean is unsound if they are the majority.", "By our own rule, a cell is partly crystallised if its cations' strongest Bragg peak is over half a perfect crystal's. Glassy ones have 0.15 to 0.4 of it, and some lie between.", "The hybrid's gaps of these glasses can miss those of real films by about 2 eV either way. Silica's is 9.9 eV against a measured 8.9 (Afanas'ev and Stesmans, 2000).", "The quick quench leaves defects in some films, such as molecules of water, or silicon with under four anions."], "this_stack": {"electron_barrier_ev": 0.977, "hole_barrier_ev": 0.899, "r2scan_gap_at_one_k_point_ev": 1.059}, "mean_of_all_stacks": {"electron_barrier_ev": 0.89, "hole_barrier_ev": 0.985, "percent_with_a_gap": 100.0}, "partly_crystallised": false, "strongest_bragg_peak_of_the_cations": 0.281, "closest_pair_across_without_hydrogen": {"atoms": "Se–N", "angstrom": 2.86}, "hydrogens_on_no_anion": 0, "oxygens_with_two_or_more_hydrogens": 0, "quench_ps": 14.7, "structure_from_learned_potential": {"lattice_angstrom": [[11.424, 0.0, 0.0], [-5.712, 9.894, 0.0], [0.0, 0.0, 26.374]], "sites_fractional": [["W", 0.1899, 0.6677, 0.0704], ["Se", 0.8545, 0.3363, 0.0057], ["Se", 0.8531, 0.3327, 0.1316], ["W", 0.351, 0.0001, 0.0674], ["Se", 0.023, 0.6673, 0.0095], ["Se", 0.0223, 0.6677, 0.1339], ["W", 0.1863, 0.1675, 0.069], ["Se", 0.8546, 0.8344, 0.0077], ["Se", 0.8543, 0.8359, 0.1336], ["W", 0.3526, 0.4996, 0.0699], ["Se", 0.0199, 0.1674, 0.0057], ["Se", 0.0205, 0.1684, 0.1327], ["W", 0.5218, 0.8354, 0.0692], ["Se", 0.188, 0.5016, 0.0064], ["Se", 0.1869, 0.4997, 0.1332], ["W", 0.5199, 0.3368, 0.0679], ["Se", 0.1836, 0.9996, 0.0055], ["Se", 0.1889, 0.0029, 0.1326], ["W", 0.6891, 0.6673, 0.0707], ["Se", 0.3521, 0.3348, 0.0054], ["Se", 0.3536, 0.3331, 0.1323], ["W", 0.8547, 0.002, 0.0696], ["Se", 0.5227, 0.6662, 0.0082], ["Se", 0.5203, 0.6679, 0.1324], ["W", 0.6866, 0.1683, 0.0677], ["Se", 0.3549, 0.8334, 0.0059], ["Se", 0.3563, 0.838, 0.1321], ["W", 0.8537, 0.5004, 0.0704], ["Se", 0.5192, 0.169, 0.0047], ["Se", 0.5145, 0.1675, 0.1284], ["W", 0.0214, 0.8354, 0.0709], ["Se", 0.6903, 0.5037, 0.0062], ["Se", 0.6859, 0.4984, 0.1332], ["W", 0.0209, 0.3345, 0.069], ["Se", 0.6885, 0.0009, 0.0056], ["Se", 0.6871, 0.0027, 0.1316], ["N", 0.487, 0.9233, 0.27], ["Al", 0.7125, 0.2296, 0.3791], ["Al", 0.1146, 0.2174, 0.6067], ["N", 0.3327, 0.3847, 0.2875], ["Al", 0.513, 0.8935, 0.6948], ["Al", 0.0066, 0.1261, 0.4929], ["N", 0.4402, 0.7507, 0.3668], ["N", 0.4578, 0.3907, 0.67], ["N", 0.5881, 0.3109, 0.583], ["N", 0.3939, 0.214, 0.8539], ["N", 0.7322, 0.7214, 0.8435], ["Al", 0.6328, 0.4494, 0.3646], ["N", 0.8123, 0.8372, 0.6467], ["Al", 0.3223, 0.6468, 0.7563], ["N", 0.4942, 0.9533, 0.633], ["Al", 0.9024, 0.4463, 0.5177], ["N", 0.9865, 0.7222, 0.804], ["Al", 0.3598, 0.4618, 0.5595], ["Al", 0.1096, 0.4168, 0.6987], ["Al", 0.0702, 0.3648, 0.8157], ["Al", 0.8674, 0.7733, 0.3782], ["N", 0.1035, 0.0759, 0.2808], ["N", 0.9065, 0.2937, 0.8625], ["N", 0.2537, 0.6173, 0.2896], ["N", 0.0091, 0.2747, 0.7486], ["Al", 0.4684, 0.9074, 0.4027], ["Al", 0.5662, 0.701, 0.3894], ["Al", 0.7455, 0.8261, 0.2951], ["Al", 0.45, 0.7368, 0.4977], ["N", 0.7116, 0.2209, 0.3104], ["Al", 0.2218, 0.1791, 0.8356], ["N", 0.0953, 0.7964, 0.4988], ["N", 0.0655, 0.351, 0.6291], ["Al", 0.9789, 0.1256, 0.297], ["N", 0.7825, 0.8033, 0.5459], ["Al", 0.7129, 0.1005, 0.859], ["N", 0.7483, 0.2981, 0.4776], ["Al", 0.6498, 0.4742, 0.5426], ["Al", 0.8363, 0.2651, 0.7425], ["N", 0.7287, 0.6764, 0.7341], ["N", 0.3142, 0.1057, 0.6545], ["Al", 0.6198, 0.9752, 0.5833], ["Al", 0.7422, 0.3758, 0.6268], ["N", 0.4717, 0.6638, 0.8005], ["N", 0.3673, 0.975, 0.3706], ["N", 0.097, 0.5439, 0.5161], ["Al", 0.3355, 0.3859, 0.3648], ["N", 0.7951, 0.0583, 0.6125], ["Al", 0.5175, 0.5552, 0.4848], ["N", 0.8345, 0.5665, 0.5239], ["Al", 0.3191, 0.5658, 0.8473], ["N", 0.6774, 0.1979, 0.2205], ["N", 0.2934, 0.2761, 0.5679], ["Al", 0.8785, 0.2477, 0.6219], ["N", 0.9753, 0.1294, 0.3702], ["Al", 0.6008, 0.7772, 0.854], ["N", 0.3711, 0.8321, 0.4689], ["N", 0.5662, 0.6944, 0.2711], ["Al", 0.88, 0.9531, 0.5851], ["N", 0.8173, 0.5797, 0.384], ["Al", 0.9336, 0.8032, 0.7516], ["Al", 0.4002, 0.145, 0.3953], ["N", 0.6447, 0.4535, 0.2892], ["N", 0.9554, 0.7218, 0.9028], ["Al", 0.8983, 0.7315, 0.6498], ["N", 0.4324, 0.7152, 0.8942], ["N", 0.4139, 0.1452, 0.47], ["N", 0.2118, 0.7229, 0.6104], ["Al", 0.4413, 0.7515, 0.2948], ["N", 0.288, 0.2068, 0.3701], ["Al", 0.1742, 0.7067, 0.4707], ["Al", 0.8479, 0.0062, 0.673], ["N", 0.7395, 0.9568, 0.8464], ["N", 0.5461, 0.0389, 0.8881], ["N", 0.5827, 0.2811, 0.3886], ["Al", 0.3308, 0.3967, 0.7724], ["N", 0.839, 0.3435, 0.576], ["Al", 0.5446, 0.3596, 0.8315], ["Al", 0.8227, 0.5894, 0.2919], ["N", 0.3088, 0.5445, 0.6059], ["Al", 0.4239, 0.2829, 0.6111], ["N", 0.0266, 0.0947, 0.558], ["N", 0.7844, 0.5344, 0.6631], ["N", 0.2892, 0.4875, 0.7215], ["N", 0.9538, 0.5393, 0.2959], ["N", 0.268, 0.8968, 0.8782], ["N", 0.6013, 0.0605, 0.5262], ["Al", 0.1797, 0.7405, 0.683], ["Al", 0.7869, 0.5904, 0.456], ["Al", 0.1441, 0.5312, 0.5926], ["Al", 0.1869, 0.8425, 0.3666], ["N", 0.716, 0.4391, 0.8543], ["Al", 0.0448, 0.5982, 0.781], ["Al", 0.3935, 0.5248, 0.6642], ["N", 0.5263, 0.7043, 0.6566], ["N", 0.0205, 0.3057, 0.2752], ["N", 0.7881, 0.0079, 0.2899], ["N", 0.1357, 0.6684, 0.3965], ["Al", 0.0975, 0.8584, 0.8588], ["N", 0.5255, 0.7963, 0.5605], ["N", 0.0492, 0.8195, 0.6959], ["Al", 0.6773, 0.0774, 0.2678], ["Al", 0.0528, 0.8906, 0.4534], ["Al", 0.7852, 0.0076, 0.3681], ["Al", 0.1104, 0.9726, 0.6526], ["N", 0.8655, 0.7786, 0.4531], ["N", 0.5194, 0.4382, 0.7738], ["Al", 0.0541, 0.9031, 0.2944], ["Al", 0.8924, 0.3486, 0.3042], ["Al", 0.2007, 0.4318, 0.2942], ["Al", 0.8901, 0.4833, 0.7026], ["N", 0.5467, 0.5472, 0.5593], ["N", 0.0505, 0.0991, 0.6674], ["N", 0.2007, 0.4333, 0.3704], ["Al", 0.4205, 0.001, 0.5037], ["Al", 0.6273, 0.4991, 0.7071], ["N", 0.2385, 0.2065, 0.7596], ["Al", 0.127, 0.6662, 0.2786], ["N", 0.3426, 0.7899, 0.7183], ["N", 0.8781, 0.4371, 0.7701], ["N", 0.123, 0.0722, 0.4638], ["N", 0.0753, 0.5675, 0.7065], ["N", 0.0721, 0.0087, 0.8544], ["N", 0.582, 0.727, 0.4589], ["Al", 0.9572, 0.5389, 0.3735], ["N", 0.3439, 0.5288, 0.4951], ["N", 0.415, 0.1557, 0.2762], ["Al", 0.2857, 0.1986, 0.2927], ["Al", 0.7968, 0.3501, 0.8279], ["Al", 0.3424, 0.2258, 0.7055], ["Al", 0.2569, 0.6161, 0.3669], ["Al", 0.5148, 0.5125, 0.2919], ["Al", 0.677, 0.7755, 0.6952], ["Al", 0.5996, 0.2643, 0.269], ["N", 0.5174, 0.5241, 0.3671], ["Al", 0.7264, 0.1095, 0.4713], ["N", 0.3104, 0.0018, 0.5567], ["N", 0.6854, 0.9392, 0.7157], ["Al", 0.6756, 0.2374, 0.5434], ["N", 0.7216, 0.155, 0.7913], ["Al", 0.6136, 0.6245, 0.7891], ["Al", 0.1629, 0.4424, 0.4872], ["N", 0.1806, 0.8416, 0.293], ["Al", 0.8902, 0.9301, 0.836], ["Al", 0.2648, 0.1288, 0.5159], ["N", 0.8735, 0.7679, 0.2928], ["N", 0.6054, 0.4632, 0.4708], ["Al", 0.7581, 0.0093, 0.7771], ["Al", 0.1633, 0.8258, 0.5663], ["Al", 0.1132, 0.0914, 0.3912], ["Al", 0.4024, 0.8645, 0.8961], ["N", 0.2358, 0.3697, 0.8359], ["Al", 0.7561, 0.84, 0.4808], ["Al", 0.9176, 0.7526, 0.5353], ["Al", 0.0595, 0.1375, 0.7384], ["Al", 0.6249, 0.7193, 0.5879], ["N", 0.0616, 0.8988, 0.3793], ["Al", 0.5854, 0.2968, 0.4573], ["N", 0.0186, 0.8309, 0.5961], ["Al", 0.3871, 0.0205, 0.6189], ["N", 0.7372, 0.825, 0.3667], ["N", 0.6617, 0.0503, 0.4045], ["N", 0.916, 0.9702, 0.7637], ["N", 0.1767, 0.5663, 0.8104], ["N", 0.0359, 0.2844, 0.466], ["Al", 0.3964, 0.7388, 0.6128], ["Al", 0.3722, 0.988, 0.2967], ["N", 0.8038, 0.3002, 0.6768], ["Al", 0.408, 0.0733, 0.8734], ["Al", 0.027, 0.3015, 0.3976], ["N", 0.9079, 0.3596, 0.377], ["O", 0.8218, 0.0206, 0.4775], ["Al", 0.8273, 0.6271, 0.8507], ["H", 0.0098, 0.3013, 0.2365], ["H", 0.4642, 0.9147, 0.232], ["H", 0.6471, 0.1699, 0.1846], ["H", 0.5645, 0.6968, 0.2322], ["H", 0.9933, 0.6667, 0.9186], ["H", 0.9241, 0.7561, 0.9324], ["H", 0.9407, 0.3318, 0.898], ["H", 0.4374, 0.6899, 0.931]]}, "structure_after_r2scan": {"lattice_angstrom": [[11.424, 0.0, 0.0], [-5.712, 9.894, 0.0], [0.0, 0.0, 26.374]], "sites_fractional": [["W", 0.2287, 0.7184, 0.069], ["Se", 0.8926, 0.3874, 0.0033], ["Se", 0.8877, 0.381, 0.1311], ["W", 0.3907, 0.0531, 0.0648], ["Se", 0.0633, 0.7192, 0.0077], ["Se", 0.0599, 0.719, 0.1318], ["W", 0.2265, 0.2189, 0.0664], ["Se", 0.8937, 0.886, 0.0041], ["Se", 0.8939, 0.8877, 0.1316], ["W", 0.3906, 0.5503, 0.0675], ["Se", 0.0587, 0.2199, 0.0037], ["Se", 0.0598, 0.2186, 0.1301], ["W", 0.5618, 0.8882, 0.0666], ["Se", 0.2244, 0.5517, 0.0045], ["Se", 0.2251, 0.55, 0.1319], ["W", 0.5583, 0.3898, 0.0649], ["Se", 0.223, 0.0514, 0.0022], ["Se", 0.2286, 0.0544, 0.1305], ["W", 0.7292, 0.7198, 0.0681], ["Se", 0.3903, 0.3869, 0.0021], ["Se", 0.3925, 0.3849, 0.1302], ["W", 0.8926, 0.0521, 0.0668], ["Se", 0.5625, 0.7186, 0.0056], ["Se", 0.5593, 0.7199, 0.1301], ["W", 0.7249, 0.2191, 0.0654], ["Se", 0.3923, 0.883, 0.0036], ["Se", 0.3964, 0.8911, 0.1301], ["W", 0.8915, 0.5504, 0.0684], ["Se", 0.5585, 0.2214, 0.0013], ["Se", 0.5557, 0.2239, 0.1259], ["W", 0.0606, 0.8882, 0.0681], ["Se", 0.7293, 0.5555, 0.0035], ["Se", 0.7242, 0.5511, 0.1311], ["W", 0.0575, 0.386, 0.0675], ["Se", 0.7273, 0.0529, 0.0025], ["Se", 0.7279, 0.0543, 0.1295], ["N", 0.4791, 0.9105, 0.2712], ["Al", 0.7064, 0.2186, 0.3772], ["Al", 0.1067, 0.2078, 0.6075], ["N", 0.3264, 0.3734, 0.288], ["Al", 0.5059, 0.894, 0.6975], ["Al", 0.999, 0.1155, 0.4938], ["N", 0.4341, 0.7396, 0.3672], ["N", 0.4477, 0.3779, 0.6714], ["N", 0.5794, 0.3003, 0.5835], ["N", 0.3867, 0.2071, 0.8557], ["N", 0.7243, 0.7128, 0.8445], ["Al", 0.6272, 0.4393, 0.3644], ["N", 0.8157, 0.8364, 0.6491], ["Al", 0.3166, 0.6389, 0.7574], ["N", 0.4859, 0.943, 0.634], ["Al", 0.8945, 0.437, 0.5186], ["N", 0.9783, 0.7135, 0.8043], ["Al", 0.3506, 0.4501, 0.5595], ["Al", 0.1022, 0.4084, 0.6998], ["Al", 0.0626, 0.3565, 0.8166], ["Al", 0.8602, 0.7622, 0.3789], ["N", 0.096, 0.0642, 0.2805], ["N", 0.8967, 0.2829, 0.8634], ["N", 0.2475, 0.6063, 0.2905], ["N", 0.0016, 0.2663, 0.7495], ["Al", 0.4615, 0.8965, 0.4027], ["Al", 0.5598, 0.69, 0.3898], ["Al", 0.7388, 0.8148, 0.2953], ["Al", 0.4415, 0.7258, 0.4979], ["N", 0.71, 0.2143, 0.3081], ["Al", 0.2139, 0.1699, 0.8368], ["N", 0.0861, 0.7845, 0.499], ["N", 0.0577, 0.3425, 0.6302], ["Al", 0.9722, 0.1145, 0.2969], ["N", 0.7728, 0.7923, 0.5477], ["Al", 0.7077, 0.0934, 0.8599], ["N", 0.7419, 0.2886, 0.4785], ["Al", 0.6404, 0.4616, 0.5422], ["Al", 0.8283, 0.2563, 0.7433], ["N", 0.7211, 0.6685, 0.7348], ["N", 0.3056, 0.0939, 0.6544], ["Al", 0.6115, 0.9654, 0.5842], ["Al", 0.7334, 0.3668, 0.6274], ["N", 0.4649, 0.6572, 0.8019], ["N", 0.3606, 0.9644, 0.3707], ["N", 0.0895, 0.5338, 0.5168], ["Al", 0.3299, 0.3752, 0.3644], ["N", 0.7854, 0.0493, 0.6143], ["Al", 0.5083, 0.5423, 0.4844], ["N", 0.8255, 0.5565, 0.5245], ["Al", 0.311, 0.5571, 0.8481], ["N", 0.649, 0.1663, 0.2181], ["N", 0.2845, 0.2643, 0.5682], ["Al", 0.8703, 0.2392, 0.6231], ["N", 0.9691, 0.1184, 0.3703], ["Al", 0.5933, 0.7688, 0.8551], ["N", 0.3638, 0.8218, 0.4685], ["N", 0.5595, 0.6831, 0.2712], ["Al", 0.867, 0.9449, 0.5861], ["N", 0.8109, 0.5698, 0.385], ["Al", 0.9259, 0.7956, 0.7518], ["Al", 0.394, 0.1346, 0.395], ["N", 0.6385, 0.442, 0.2888], ["N", 0.949, 0.7103, 0.9032], ["Al", 0.8921, 0.7225, 0.6503], ["N", 0.4237, 0.7066, 0.8949], ["N", 0.4085, 0.135, 0.4694], ["N", 0.2058, 0.7131, 0.6114], ["Al", 0.4346, 0.7394, 0.2952], ["N", 0.2808, 0.1957, 0.3701], ["Al", 0.1671, 0.6967, 0.4708], ["Al", 0.8425, 0.0001, 0.6746], ["N", 0.7323, 0.9483, 0.8472], ["N", 0.5399, 0.0325, 0.8889], ["N", 0.5772, 0.27, 0.3875], ["Al", 0.3233, 0.3872, 0.7734], ["N", 0.8307, 0.3347, 0.5772], ["Al", 0.5365, 0.353, 0.8328], ["Al", 0.8161, 0.5785, 0.2907], ["N", 0.3021, 0.5342, 0.6062], ["Al", 0.4151, 0.272, 0.6118], ["N", 0.0144, 0.0852, 0.5594], ["N", 0.7759, 0.5258, 0.6635], ["N", 0.2826, 0.4791, 0.7224], ["N", 0.9481, 0.5301, 0.2965], ["N", 0.2622, 0.8885, 0.8767], ["N", 0.5951, 0.0507, 0.5266], ["Al", 0.1714, 0.7312, 0.6839], ["Al", 0.7797, 0.5807, 0.4568], ["Al", 0.1371, 0.5208, 0.5937], ["Al", 0.18, 0.8323, 0.3674], ["N", 0.708, 0.4301, 0.8552], ["Al", 0.037, 0.5896, 0.7813], ["Al", 0.3862, 0.513, 0.6646], ["N", 0.5243, 0.6882, 0.6544], ["N", 0.0155, 0.2958, 0.2752], ["N", 0.7815, 0.9965, 0.2904], ["N", 0.1289, 0.6574, 0.3966], ["Al", 0.0903, 0.849, 0.8587], ["N", 0.5154, 0.7867, 0.5608], ["N", 0.0431, 0.8101, 0.6967], ["Al", 0.6692, 0.0642, 0.2682], ["Al", 0.0439, 0.8797, 0.4542], ["Al", 0.779, 0.9964, 0.3685], ["Al", 0.1007, 0.9625, 0.6528], ["N", 0.8571, 0.7689, 0.4539], ["N", 0.5116, 0.432, 0.7753], ["Al", 0.0469, 0.8923, 0.2956], ["Al", 0.8897, 0.3407, 0.3043], ["Al", 0.1951, 0.4211, 0.2946], ["Al", 0.8809, 0.474, 0.7035], ["N", 0.5367, 0.5344, 0.5576], ["N", 0.0486, 0.0949, 0.669], ["N", 0.1944, 0.422, 0.3702], ["Al", 0.4151, 0.9907, 0.5037], ["Al", 0.6187, 0.4904, 0.7081], ["N", 0.2307, 0.1965, 0.7614], ["Al", 0.122, 0.6567, 0.2806], ["N", 0.3357, 0.782, 0.7195], ["N", 0.87, 0.4281, 0.7709], ["N", 0.1162, 0.0616, 0.4647], ["N", 0.0664, 0.5579, 0.7072], ["N", 0.0639, 0.9989, 0.856], ["N", 0.5741, 0.7155, 0.4594], ["Al", 0.9496, 0.5283, 0.374], ["N", 0.3349, 0.5174, 0.4946], ["N", 0.4068, 0.1435, 0.2768], ["Al", 0.2776, 0.1866, 0.2929], ["Al", 0.7872, 0.3402, 0.8282], ["Al", 0.3279, 0.2113, 0.7055], ["Al", 0.2504, 0.6049, 0.3675], ["Al", 0.5088, 0.5014, 0.2915], ["Al", 0.6721, 0.7673, 0.6942], ["Al", 0.5906, 0.2499, 0.2682], ["N", 0.5118, 0.5139, 0.3663], ["Al", 0.7206, 0.1008, 0.4713], ["N", 0.3038, 0.991, 0.5561], ["N", 0.6761, 0.9285, 0.7165], ["Al", 0.6684, 0.2274, 0.5441], ["N", 0.7139, 0.146, 0.7919], ["Al", 0.6067, 0.618, 0.7898], ["Al", 0.1538, 0.4314, 0.4877], ["N", 0.1738, 0.8314, 0.2938], ["Al", 0.8823, 0.9207, 0.8371], ["Al", 0.2602, 0.1179, 0.516], ["N", 0.8667, 0.7566, 0.2934], ["N", 0.5981, 0.4519, 0.4701], ["Al", 0.7505, 0.9995, 0.7777], ["Al", 0.1565, 0.8147, 0.5666], ["Al", 0.107, 0.0817, 0.3925], ["Al", 0.3969, 0.8575, 0.8943], ["N", 0.2287, 0.3616, 0.837], ["Al", 0.7476, 0.8289, 0.4822], ["Al", 0.9094, 0.7424, 0.5371], ["Al", 0.0522, 0.1293, 0.7399], ["Al", 0.6101, 0.7042, 0.5865], ["N", 0.054, 0.8885, 0.3796], ["Al", 0.5807, 0.2864, 0.4566], ["N", 0.013, 0.8197, 0.5967], ["Al", 0.3792, 0.01, 0.6186], ["N", 0.7305, 0.8138, 0.3668], ["N", 0.6556, 0.0411, 0.4041], ["N", 0.9081, 0.9625, 0.7649], ["N", 0.1687, 0.5574, 0.8107], ["N", 0.0281, 0.2735, 0.466], ["Al", 0.3899, 0.729, 0.6145], ["Al", 0.3643, 0.9759, 0.2967], ["N", 0.7939, 0.2913, 0.6778], ["Al", 0.4012, 0.0654, 0.873], ["Al", 0.0204, 0.2908, 0.3976], ["N", 0.901, 0.3489, 0.3768], ["O", 0.8139, 0.0095, 0.4779], ["Al", 0.8193, 0.6183, 0.8508], ["H", 0.0051, 0.2912, 0.2365], ["H", 0.4584, 0.9045, 0.2331], ["H", 0.5864, 0.1149, 0.1891], ["H", 0.5593, 0.6886, 0.2324], ["H", 0.9865, 0.6535, 0.9178], ["H", 0.9187, 0.7434, 0.9334], ["H", 0.9309, 0.3222, 0.8987], ["H", 0.4266, 0.6839, 0.932]]}, "definitions": "The barrier for holes is the channel's valence edge less the insulator's, and that for electrons is the insulator's conduction edge less the channel's. By our own rule, the glass's valence edge passes over one filled level for every 20 anions, which in oxides usually puts it 0.2 to 0.7 eV under the highest, and with nitrogen can put it further. Its conduction edge passes over up to as many empty levels that are spread over fewer than ten atoms.", "run_times": ["r²SCAN and HSE06 on the channel in our DFT code, 2 runs (3 to 12 atoms): 24 to 45 s each on 16 vCPUs (AMD EPYC, Intel Xeon).", "melt, quench and vibrations of the glass with PET-MAD, 6 runs (142 atoms): 3,089 to 3,964 s each on 4 vCPUs (AMD EPYC).", "r²SCAN relaxation of the glass in our DFT code, 6 runs (142 atoms): 77 to 174 s each on 16 vCPUs (AMD EPYC, Intel Xeon).", "levels of the glass in our DFT code, once with HSE06 and twice with dielectric-dependent PBE0, 6 runs (142 atoms): 147 to 551 s each on 16 vCPUs (AMD EPYC, Intel Xeon).", "melt and quench of the film with PET-MAD, 16 runs (181 atoms): 1,094 to 1,761 s each on 4 vCPUs (Intel Xeon).", "relaxation of the sheet on the film with PET-MAD and D3, 16 runs (217 atoms): 174 to 1,073 s each on 4 vCPUs (AMD EPYC, Intel Xeon).", "r²SCAN+rVV10 relaxation of the stack in our DFT code, 16 runs (217 atoms): 68 to 181 s each on 16 vCPUs (AMD EPYC, Intel Xeon)."]}